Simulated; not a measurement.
{"formula": "Ta6Al7", "space_group": "R-3m", "property": "relaxed structure and formation energy", "method": {"name": "r²SCAN", "program": "dft", "known_error": "On alloys and other crystals with few anions or none in our tests, it missed measured formation enthalpies by 0.05 eV per atom and volumes by 1.5% on average. Its competing phases and elements may have used one too. Put on one zero, their energies agreed within 0.13 meV per atom in nine of ten, but about one magnetic run in fifty ended in another state."}, "notes": ["A learned potential took the relaxation's first steps, and DFT finished it. No distortion of lower symmetry was looked for, except any that an order of spins or orbitals brings, so the crystal may be unstable against one.", "The values with spin–orbit coupling rest on a further run, with no atom moved. All the others leave it out.", "The hull is built from a list of measured and predicted phases of these elements, in the same method. Most of those were relaxed by a learned potential and then loosely by DFT, which in a few left the potential's cell as it was.", "In our tests the cohesive energies of 22 transition metals missed by 0.4 eV per atom on average, and a compound carries its elements' errors in proportion.", "The states at the Fermi level are averaged over about 0.1 eV.", "A label such as Ta1 counts that element's sites, in the structure's order.", "The formation energy is relative to bcc Ta and fcc Al.", "Our list of phases has no other structure of this formula, so none was compared."], "structure": {"cell": {"a": 5.115, "c": 27.634}, "sites": [["Ta", "6c", 0, 0, 0.1658], ["Ta", "6c", 0, 0, 0.3519], ["Ta", "6c", 0, 0, 0.4539], ["Al", "3a", 0, 0, 0], ["Al", "18h", 0.1646, 0.8354, 0.7448]], "relaxed_in": "r²SCAN", "before_relaxation": {"source": "a calculated one from the Open Quantum Materials Database", "space_group": "R-3m", "cell": {"a": 5.14, "c": 27.769}, "sites": [["Ta", "6c", 0, 0, 0.1658], ["Ta", "6c", 0, 0, 0.352], ["Ta", "6c", 0, 0, 0.4537], ["Al", "3a", 0, 0, 0], ["Al", "18h", 0.1646, 0.8354, 0.7448]]}}, "values": {"formation_energy_eV_per_atom": -0.307, "energy_above_hull_meV_per_atom": 27, "cohesive_energy_eV_per_atom": 5.91, "band_gap_eV": 0.0, "states_at_fermi_level_per_eV_per_atom": 0.65, "unenhanced_sommerfeld_coefficient_mJ_per_K2_per_mol_of_atoms": 1.52, "density_g_per_cm3": 10.14, "volume_Å3_per_atom": 16.06, "magnetic_order": "none", "formation_energy_with_spin_orbit_eV_per_atom": -0.313, "band_gap_with_spin_orbit_eV": 0.0, "states_at_fermi_level_with_spin_orbit_per_eV_per_atom": 0.6, "dimensions_of_bonding": 3, "is_polar": false, "nearest_neighbours_Å": {"Al–Al": 2.53, "Ta–Ta": 2.55, "Ta–Al": 2.81}, "neighbours": {"Ta1": "6 Al (3 at 2.85 and 3 at 2.87 Å) and 9 Ta (3 at 2.95, 3 at 3.21 and 3 at 3.23 Å)", "Ta2": "4 Ta (1 at 2.82 and 3 at 3.13 Å) and 12 Al (3 at 3.00 and 9 at 3.04 Å)", "Ta3": "8 Ta (2 at 2.55 to 2.82 and 6 at 3.21 to 3.23 Å) and 6 Al at 2.81 Å", "Al1": "6 Al at 2.63 Å and 6 Ta at 3.00 Å [icosahedron]", "Al2": "5 Al (2 at 2.53, 2 at 2.59 and 1 at 2.63 Å) and 7 Ta at 2.81 to 3.04 Å [icosahedron]"}, "lowest_mixture_of_other_formulas": [{"formula": "Ta2Al", "space_group": "P4_2/mnm", "share_of_atoms": 0.508, "formation_energy_eV_per_atom": -0.302, "structure_is_from": "the Materials Project"}, {"formula": "TaAl3", "space_group": "I4/mmm", "share_of_atoms": 0.492, "formation_energy_eV_per_atom": -0.369, "structure_is_from": "the Materials Project"}], "energy_above_that_mixture_meV_per_atom": 27}, "notes_on_the_results": {"notes": ["The relaxed crystal is itself among the listed phases, one from OQMD.", "No lower state came from starting with parallel or opposed spins."]}, "run_times": {"relaxation_and_ground_state": ["The learned potential PET-MAD, first guess at the structure, which DFT may not use (13 atoms): 12 s on 4 vCPUs (AMD EPYC).", "r²SCAN single point, 8 runs (13 atoms): from 6 s (196 k-points, light settings) to 14 s (196 k-points, spin-polarised, light settings) on 4 vCPUs (AMD EPYC), summing to 84 s.", "r²SCAN single point, 3 runs (26 atoms, spin-polarised, light settings): from 6 s (98 k-points) to 20 s (100 k-points) on 16 vCPUs (AMD EPYC), summing to 42 s.", "r²SCAN relaxation, 2 runs (13 atoms): 7 s (242 k-points, 6 steps) and 13 s (500 k-points, 5 steps) on 16 vCPUs (AMD EPYC).", "r²SCAN single point with band energies (13 atoms, 256 k-points, bands at 150 k-points): 7 s on 16 vCPUs (AMD EPYC).", "r²SCAN single point with density of states (13 atoms, 108 k-points, 864-point k-mesh for the density of states): 6 s on 16 vCPUs (AMD EPYC).", "r²SCAN+SOC single point with density of states (13 atoms, 108 k-points, 864-point k-mesh for the density of states): 20 s on 16 vCPUs (AMD EPYC).", "Together these used 32 vCPU-minutes."]}}